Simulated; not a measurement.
{"formula": "BaYCuTeS2", "space_group": "Cmcm", "property": "spin–orbit splittings at the band edges", "method": {"name": "r²SCAN with spin–orbit coupling", "program": "dft", "known_error": "In our tests on 11 semiconductors with no atom heavier than tellurium, r²SCAN's split-off energies were typically 5% under the measured ones (in Carrier and Wei, arXiv:cond-mat/0403409), while its gaps are usually too narrow, and its spin splittings have had only one test against measurement (Sakano et al., arXiv:1205.3005)."}, "notes": ["The bands, and so the gap, were made self-consistent with spin–orbit coupling, with no atom moved.", "The crystal has an inversion, which with time reversal keeps every level twofold, so no band's spins are split.", "Coordinates of k are in the reciprocal axes of the conventional cell.", "The remaining notes are on the crystal's structure and ground state.", "r²SCAN+rVV10 puts Cu's and Ag's filled d levels too high, so such a compound's gap is typically 0.6 to 1.1 eV too narrow, and can close."], "structure": {"cell": {"a": 4.093, "b": 14.381, "c": 10.97}, "sites": [["Ba", "4c", 0, 0.2197, 0.25], ["Y", "4a", 0, 0, 0], ["Cu", "4c", 0, 0.5239, 0.25], ["Te", "4c", 0, 0.9099, 0.25], ["S", "8f", 0, 0.3838, 0.5758]], "relaxed_in": "r²SCAN+rVV10", "starting_structure": "a calculated one from the Open Quantum Materials Database"}, "values": {"r²SCAN_gap_without_the_coupling_eV": 0.92, "r²SCAN_gap_with_the_coupling_eV": 0.88, "valence_top_at": "Γ", "conduction_bottom_at": "zone-boundary point k = (0, 1, 0)", "valence_spin_splitting_meV": 0, "valence_spin_splitting_coefficient_α_eV_Å": 0, "conduction_spin_splitting_meV": 0, "conduction_spin_splitting_coefficient_α_eV_Å": 0}, "ground_state": {"method": "r²SCAN+rVV10", "program": "dft", "energy_above_hull_meV_per_atom": 66, "magnetic_order": "none"}, "notes_on_the_results": {"notes": ["Without the coupling, neither edge is a threefold level that lies clear of the other bands, so no split-off energy is given."]}, "run_times": {"this_property": ["r²SCAN single point, 2 runs (12 atoms): 16 s (48 k-points) and 24 s (144 k-points) on 4 vCPUs (AMD EPYC).", "r²SCAN single point with band energies (12 atoms, 80 k-points, bands at 99 k-points): 15 s on 16 vCPUs (AMD EPYC).", "r²SCAN single point with band energies (12 atoms, 80 k-points, bands at 8 k-points): 26 s on 4 vCPUs (AMD EPYC).", "r²SCAN+SOC single point with band energies (12 atoms, 81 k-points, with a search for the band edges over many further k-points): 23 s on 16 vCPUs (AMD EPYC).", "Together these used 15 vCPU-minutes."]}}